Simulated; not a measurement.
{"formula": "Gd3AlC", "space_group": "Pm-3m", "property": "electric field gradients and quadrupole couplings", "method": {"name": "r²SCAN", "program": "dft", "known_error": "In our tests on 74 crystals, none a known magnet or with a U, 83 quadrupole couplings lay typically 10% from the measured ones, but small ones can be far off, and in four salts with nearly degenerate d orbitals Fe's Mössbauer splittings were mostly 1.6 to 3 times too large."}, "notes": ["The gradients are for atoms at rest. Vzz is the tensor's principal value of largest size. A coupling is the size of eQVzz/h, for the isotope's tabulated quadrupole moment Q (Stone, IAEA, INDC(NDS)-0833, 2021).", "Spin–orbit coupling is left out, which can move the gradients at and beside Gd. In our tests it moved some heavy elements' by next to nothing, and Bi's in Bi₂Se₃ by over half.", "The gradient at Gd is less sure than the known error says: in our tests on three metals, Gd's was 0.4 to 1.6 times the measured one.", "The gradients are those of the magnetic state, whose order, uneven filling of the orbitals or slight distortion can give a site a gradient or an asymmetry that the structure's symmetry forbids. Where it makes a site's atoms differ, the largest is given. An NQR line leaves out the hyperfine field of that order, which would split it.", "The remaining notes are on the crystal's structure and ground state.", "r²SCAN can choose the wrong magnetic order in a metal."], "caution": "Some of these results are doubtful; see the notes after them.", "structure": {"cell": {"a": 4.944}, "sites": [["Gd", "3c", 0, 0.5, 0.5], ["Al", "1a", 0, 0, 0], ["C", "1b", 0.5, 0.5, 0.5]], "relaxed_in": "r²SCAN", "starting_structure": "a calculated one from the Materials Project"}, "values": {"sites": {"Gd": {"Vzz_1e21_V_per_m2": -43.2, "asymmetry": 0.0, "Vzz_axis": "along ⟨100⟩ (towards a neighbouring C)", "isotope": "155Gd", "quadrupole_coupling_size_MHz": 1327, "highest_NQR_line_MHz": 664}, "Al": {"Vzz_1e21_V_per_m2": -0.19, "asymmetry": 0.0, "isotope": "27Al", "quadrupole_coupling_size_MHz": 0.666, "highest_NQR_line_MHz": 0.2}, "C": {"Vzz_1e21_V_per_m2": 0.02}}}, "ground_state": {"method": "r²SCAN", "program": "dft", "energy_above_hull_meV_per_atom": 0, "magnetic_order": "antiferromagnetic"}, "notes_on_the_results": {"notes": ["Among the atoms of Gd, Vzz lies along 3 different directions.", "At Al and C, a coarser mesh of k-points may change the gradient by up to a quarter, or by 0.04 × 10²¹ V/m² where it is small.", "At C the asymmetry comes out as 0.00. Only Vzz is given as a value, and it shows only that the gradient is near zero, since in a metal so small a one may be mostly the k-mesh's noise.", "The remaining notes are on the crystal's structure and ground state.", "In its magnetic order, a distortion strains the crystal by up to 0.3% and shifts atoms by up to 0.05 Å, which is averaged out in the structure that is given."]}, "run_times": {"this_property": ["r²SCAN single point with electric field gradients, 2 runs (10 atoms, spin-polarised): 62 s (810 k-points) and 69 s (1,620 k-points) on 16 vCPUs (AMD EPYC)."]}}